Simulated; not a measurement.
{"formula": "CsBiF6", "space_group": "R-3", "property": "point defect", "of": {"defect": "interstitial H"}, "method": {"name": "HSE06 supercell at one k-point, with the atoms held where r²SCAN left them after a search in PBEsol, and corrected for its size", "program": "VASP 6.6.1, with our DFT code for the band gap and the permittivities, and pydefect 0.10.1 for the correction"}, "notes": ["Charges from +1 to −1 were calculated, in a supercell of 48 atoms whose images lie 9.6 Å apart. There, at one mean-value k-point, away from Γ, VASP relaxed twelve defect structures with PBEsol, and then, with r²SCAN, the best at each charge that the defect held. A relaxation stops, often at its first step in the second functional, once it is predicted to gain under 4 meV more in the first or 8 meV in the second, and that gain is counted. One that runs out of steps may have up to 50 meV left. The size correction (after Kumagai and Oba) uses a static permittivity of 5.0 to 5.3 by axis.", "Only its likeliest places were calculated, so a lower one may have been missed. Only the nearest neighbours are listed, so longer bonds may be left out.", "The remaining notes are on the crystal's structure and ground state.", "The gap of a halide in r²SCAN is typically 25 to 35% too narrow, by our tests."], "caution": "Some of these results are doubtful; see the notes after them.", "values": {"host_band_gap_eV": 5.4, "stable_charges": [1, 0, -1], "transition_levels": [{"charges": "+1/0", "above_valence_band_eV": 3.58, "below_conduction_band_eV": 1.82}, {"charges": "0/-1", "above_valence_band_eV": 4.59, "below_conduction_band_eV": 0.8}]}, "structure": {"cell": {"a": 7.975, "c": 8.173}, "sites": [["Cs", "3a", 0, 0, 0], ["Bi", "3b", 0, 0, 0.5], ["F", "18f", 0.0503, 0.2229, 0.6456]], "relaxed_in": "r²SCAN", "starting_structure": "a measured one from the Crystallography Open Database"}, "ground_state": {"method": "r²SCAN", "program": "our DFT code", "energy_above_hull_meV_per_atom": 0, "magnetic_order": "none"}, "notes_on_the_results": {"notes": ["VASP then ran HSE06 on three of the defect's structures and on the perfect cell, with the atoms held. Those are the states that were stable in r²SCAN or might become so, and the hybrid hasn't tested any other charge. The valence-band top is the perfect cell's highest level, moved by r²SCAN's step from its k-point to the true top, and the gap of 5.4 eV is HSE06's by our DFT code. These values leave out spin–orbit coupling, which widens the ground state's gap by 0.02 eV.", "As the Fermi level rises through the gap, the defect's charge goes from +1 to 0, then −1. (+1/0) lies 3.58 eV above the valence-band top and 1.82 eV below the conduction-band bottom. (0/−1) lies 4.59 eV above the valence-band top and 0.80 eV below the conduction-band bottom.", "Counting from the valence-band top, the study from r²SCAN's energies, in the same gap, has (+1/0) at 3.58 eV; (0/−1) at 4.66 eV.", "At a charge of +1, it has 2 F at 1.13 to 1.17 Å. At a charge of 0, with one unpaired electron and 97% of the atoms' spin on five F and one Bi, it has 1 F at 0.99 Å. At a charge of −1, it has 2 F at 1.13 to 1.17 Å, and 2 F atoms have moved 0.6 to 0.8 Å towards it.", "At a charge of +1 at least one starting structure didn't settle, or rearranged the whole cell, and is left out.", "In r²SCAN another spin lay about as low at a charge of −1. The hybrid wasn't run with that spin, so such a charge may be more stable than it seems here.", "In the study in r²SCAN, the last electron at a charge of −1 is bound hardly more deeply, if at all, than one that traps itself in the perfect crystal, which gains 1.08 eV with its self-interaction avoided. So it may belong or pass to the host, and that charge may not be stable. In such a compound of Bi, HSE06's gap may be too wide as well as too narrow, and the levels' depths err with it."], "on_the_method": {"known_error": "This sort of defect wasn't checked systematically, but donors' levels deeper than 0.1 eV were 0.3 eV from measured ones on average, and anion vacancies' 0.5 eV."}}, "run_times": {"this_property": ["Our DFT code, r²SCAN single point (8 atoms, 81 k-points): 3 s on 4 vCPUs (AMD EPYC 9R45).", "Our DFT code, HSE06 single point with band energies (8 atoms, 54 k-points, bands at 1 k-point): 17 s on 16 vCPUs (Intel Xeon).", "Our DFT code, r²SCAN single point with band energies (8 atoms, 128 k-points, bands at 4 k-points): 7 s on 4 vCPUs (Intel Xeon).", "Our DFT code, r²SCAN DFPT Γ-point phonons, permittivity and Born charges with their ground state (8 atoms, 81 k-points, further k-points of its own for the field's response): 14 s on 16 vCPUs (AMD EPYC).", "pydefect, finite-size charge corrections, 15 runs: 2 to 3 s each on 4 vCPUs, summing to 41 s.", "Its runs, timed or not, include those on the perfect crystal, and the semilocal search for the defect's structures."]}}